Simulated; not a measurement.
{"material": "amorphous Hf₀.₇Al₀.₃O₁.₈₅ on monolayer MoS₂", "family": "amorphous insulators on monolayer channels", "design": {"channel": "MoS2", "host": "Hf", "guest": "Al", "share": 0.3, "nitrogen": 0}, "what": "one periodic stack of amorphous Hf₀.₇Al₀.₃O₁.₈₅ and monolayer MoS₂, with two interfaces", "formula": "Al12Hf28Mo12H8O78S24", "method": "A stack is periodic, with one perfect trigonal prismatic sheet of 12 formula units between the two faces of a film of the insulator. The film was melted and quenched alone by the learned potential PET-MAD, with every mass set to 25 u, and four hydrogens on each face, which extra anions balance (two H₂O in an oxide). Restraints kept it within 21 Å, the anions apart, and each hydrogen on an anion near its face. That potential, with D3's dispersion, laid the sheet on the film and set the stack's height. Then r²SCAN+rVV10 relaxed its atoms for up to about eight steps at Γ, and r²SCAN at one other k-point lined up the sheet and the film's middle by the potentials at their atoms. The insulator's edges are medians over 6 cells of the glass alone, which PET-MAD quenched and r²SCAN relaxed. They are from PBE0 with 1/ε∞ of exact exchange, in one snapshot of PET-MAD's zero-point and 300 K vibrations. The sheet is cut from the 2H crystal, as r²SCAN+rVV10 relaxes that. Its edges are the free sheet's in HSE06, each moved as spin–orbit coupling moves r²SCAN's. The code is our DFT code, but for the crystal, the spin–orbit shifts and the glass's ε∞, which are VASP's.", "check_against_measurements": {"summary": "This method failed its check, against 20 barriers for holes by photoemission on MoS₂ and WS₂ of one or more layers. A change of insulator was 1.31 eV off (root mean square), where 0.5 was allowed and predicting no change gives 1.28. The values were 1.0 eV off, and the worst, one each of TiO₂ and ZnO, 2.5 eV. Three changes of channel on silica were 0.95 eV off, against 0.57. Six conduction edges by internal photoemission were from 0.4 eV too low to 1.4 eV too high. These figures are from before hydrogen was tethered to the anions in the melt. The channel's gap, which the barrier for electrons subtracts, is unchecked, as are the density, the permittivity and the bonds.", "properties": {}}, "caveats": ["The barriers rest on the dipoles of the film's faces, which the potential and the assumed amount of hydrogen set, and the standard errors leave that out. The potential feels no long-range field, and nothing keeps a film unpolarised. So a stack's barriers are for the film's middle, between faces whose own can differ by 2 eV. An insulator that is grown on a sheet may meet it quite differently, and its screening of the sheet's gap isn't included.", "A stack has a gap if r²SCAN gives it over 0.3 eV at its one k-point. The others are averaged in, and the mean is unsound if they are the majority.", "By our own rule, a cell is partly crystallised if its cations' strongest Bragg peak is over half a perfect crystal's. Glassy ones have 0.15 to 0.4 of it, and some lie between.", "The hybrid's gaps of these glasses can miss those of real films by about 2 eV either way. Silica's is 9.9 eV against a measured 8.9 (Afanas'ev and Stesmans, 2000).", "The quick quench leaves defects in some films, such as molecules of water, or silicon with under four anions."], "against_photoemission": "This very pair wasn't compared. In the check's Hf₀.₆₄Al₀.₃₆O₁.₈₂ on multilayer MoS₂, the barrier for holes is 0.34 eV below one group's measured value. This design may miss by another amount.", "this_stack": {"electron_barrier_ev": 2.116, "hole_barrier_ev": 2.171, "r2scan_gap_at_one_k_point_ev": 2.098}, "mean_of_all_stacks": {"electron_barrier_ev": 2.3, "hole_barrier_ev": 1.988, "percent_with_a_gap": 100.0}, "partly_crystallised": false, "strongest_bragg_peak_of_the_cations": 0.259, "closest_pair_across_without_hydrogen": {"atoms": "S–O", "angstrom": 2.9}, "hydrogens_on_no_anion": 0, "oxygens_with_two_or_more_hydrogens": 0, "quench_ps": 14.4, "structure_from_learned_potential": {"lattice_angstrom": [[11.0, 0.0, 0.0], [-5.5, 9.526, 0.0], [0.0, 0.0, 23.097]], "sites_fractional": [["Mo", 0.1812, 0.6926, 0.0668], ["S", 0.8486, 0.3598, 0.9992], ["S", 0.8482, 0.3587, 0.1337], ["Mo", 0.348, 0.027, 0.0656], ["S", 0.0152, 0.6938, 0.9999], ["S", 0.015, 0.6927, 0.1345], ["Mo", 0.1809, 0.1919, 0.0662], ["S", 0.8487, 0.8594, 0.9999], ["S", 0.8496, 0.861, 0.1346], ["Mo", 0.3468, 0.5247, 0.0672], ["S", 0.0142, 0.192, 0.9989], ["S", 0.0157, 0.1936, 0.1337], ["Mo", 0.5144, 0.8613, 0.0673], ["S", 0.1816, 0.526, 0.9994], ["S", 0.1799, 0.5248, 0.1339], ["Mo", 0.5141, 0.3578, 0.0659], ["S", 0.1798, 0.0251, 0.9989], ["S", 0.1825, 0.0268, 0.1336], ["Mo", 0.6837, 0.6926, 0.0675], ["S", 0.3474, 0.3598, 0.999], ["S", 0.3475, 0.358, 0.1338], ["Mo", 0.8481, 0.0264, 0.0668], ["S", 0.517, 0.6942, 0.0021], ["S", 0.5146, 0.6932, 0.1343], ["Mo", 0.681, 0.1931, 0.0662], ["S", 0.3481, 0.8588, 0.999], ["S", 0.3474, 0.8624, 0.1333], ["Mo", 0.8487, 0.5255, 0.0667], ["S", 0.5153, 0.193, 0.9982], ["S", 0.5138, 0.1921, 0.1334], ["Mo", 0.0151, 0.8597, 0.0672], ["S", 0.6821, 0.5262, 0.9994], ["S", 0.6805, 0.5227, 0.1337], ["Mo", 0.0144, 0.3587, 0.0663], ["S", 0.6807, 0.0262, 0.9994], ["S", 0.681, 0.0278, 0.1339], ["Al", 0.4301, 0.7476, 0.5402], ["O", 0.2791, 0.9484, 0.4969], ["O", 0.9304, 0.6062, 0.8696], ["Hf", 0.7092, 0.7956, 0.8129], ["Hf", 0.5544, 0.2774, 0.8145], ["O", 0.832, 0.0504, 0.2595], ["Hf", 0.3736, 0.4674, 0.8325], ["Al", 0.8629, 0.4565, 0.8283], ["O", 0.4827, 0.0143, 0.2737], ["O", 0.6729, 0.1854, 0.7486], ["Hf", 0.3874, 0.9052, 0.7754], ["O", 0.9361, 0.8891, 0.8027], ["Hf", 0.2959, 0.1491, 0.6851], ["O", 0.9819, 0.414, 0.4329], ["O", 0.4484, 0.5175, 0.3276], ["O", 0.7135, 0.1747, 0.4587], ["Hf", 0.9737, 0.0694, 0.5652], ["O", 0.1759, 0.1453, 0.6083], ["O", 0.2228, 0.4873, 0.6563], ["O", 0.2016, 0.2186, 0.3784], ["O", 0.7197, 0.5938, 0.3446], ["O", 0.7178, 0.4052, 0.425], ["O", 0.4079, 0.3686, 0.6491], ["O", 0.6097, 0.7869, 0.5544], ["O", 0.8446, 0.946, 0.4935], ["O", 0.7282, 0.7015, 0.8805], ["O", 0.4375, 0.1582, 0.6162], ["O", 0.3494, 0.5475, 0.5325], ["O", 0.3895, 0.0295, 0.7114], ["O", 0.5125, 0.2224, 0.5156], ["O", 0.3239, 0.7115, 0.2389], ["O", 0.4042, 0.6253, 0.8794], ["O", 0.7645, 0.8391, 0.724], ["O", 0.6113, 0.9646, 0.6551], ["O", 0.5745, 0.8928, 0.7965], ["Al", 0.5889, 0.2335, 0.4493], ["Hf", 0.1054, 0.722, 0.5834], ["O", 0.8764, 0.138, 0.7654], ["O", 0.0709, 0.2954, 0.562], ["Hf", 0.9683, 0.0262, 0.7335], ["O", 0.7978, 0.4067, 0.5379], ["O", 0.4956, 0.0729, 0.8319], ["O", 0.8222, 0.6648, 0.4466], ["O", 0.7015, 0.494, 0.6603], ["Hf", 0.7695, 0.1508, 0.6857], ["O", 0.3051, 0.7433, 0.5906], ["O", 0.7432, 0.2897, 0.8577], ["Hf", 0.263, 0.3791, 0.5961], ["Al", 0.853, 0.2514, 0.4069], ["O", 0.5732, 0.821, 0.3131], ["O", 0.5832, 0.6458, 0.4509], ["Hf", 0.9317, 0.3636, 0.5864], ["O", 0.1392, 0.9356, 0.3882], ["O", 0.3591, 0.7897, 0.7001], ["O", 0.1997, 0.8332, 0.8051], ["O", 0.62, 0.5255, 0.542], ["Hf", 0.0506, 0.0496, 0.4115], ["Hf", 0.7042, 0.0998, 0.822], ["O", 0.3116, 0.54, 0.758], ["Hf", 0.1866, 0.5507, 0.4634], ["O", 0.633, 0.9106, 0.4173], ["Hf", 0.5538, 0.4936, 0.7083], ["Hf", 0.5647, 0.1822, 0.3186], ["Al", 0.4265, 0.8383, 0.288], ["O", 0.1674, 0.3395, 0.8243], ["O", 0.4694, 0.116, 0.3956], ["O", 0.947, 0.7037, 0.5359], ["Hf", 0.7681, 0.7367, 0.5187], ["O", 0.8763, 0.8999, 0.351], ["Hf", 0.2964, 0.1093, 0.5419], ["O", 0.4435, 0.2928, 0.7455], ["O", 0.4772, 0.3964, 0.4276], ["Hf", 0.6973, 0.8404, 0.6432], ["Hf", 0.2706, 0.8836, 0.4179], ["Al", 0.6599, 0.535, 0.4141], ["O", 0.5636, 0.5945, 0.7831], ["Al", 0.3587, 0.6324, 0.6916], ["Hf", 0.4137, 0.9428, 0.631], ["O", 0.8875, 0.0502, 0.6558], ["O", 0.3735, 0.7448, 0.4659], ["O", 0.9873, 0.5603, 0.6328], ["O", 0.8567, 0.8516, 0.5939], ["O", 0.9594, 0.6825, 0.7312], ["O", 0.2175, 0.9228, 0.6105], ["O", 0.5137, 0.9502, 0.5478], ["O", 0.9975, 0.7623, 0.2831], ["Hf", 0.7621, 0.9964, 0.3373], ["Hf", 0.4807, 0.7176, 0.3908], ["O", 0.7083, 0.6729, 0.2523], ["Hf", 0.9068, 0.547, 0.4719], ["O", 0.2992, 0.505, 0.4113], ["O", 0.07, 0.5394, 0.5344], ["O", 0.1468, 0.22, 0.7164], ["Al", 0.586, 0.5125, 0.2916], ["Al", 0.4651, 0.4826, 0.4961], ["O", 0.7273, 0.4506, 0.7785], ["O", 0.5563, 0.3421, 0.2847], ["O", 0.9744, 0.4488, 0.7748], ["Al", 0.8474, 0.7503, 0.31], ["O", 0.7479, 0.1958, 0.342], ["O", 0.4595, 0.352, 0.8606], ["Hf", 0.1116, 0.3748, 0.7469], ["O", 0.3489, 0.3194, 0.5307], ["O", 0.8229, 0.133, 0.5606], ["O", 0.7753, 0.9826, 0.8678], ["O", 0.1135, 0.681, 0.4383], ["O", 0.7307, 0.278, 0.6316], ["Al", 0.0541, 0.8311, 0.7733], ["O", 0.5231, 0.6512, 0.6676], ["O", 0.1098, 0.0752, 0.4985], ["O", 0.9141, 0.1325, 0.3982], ["Hf", 0.8718, 0.4942, 0.7063], ["Hf", 0.684, 0.0002, 0.4999], ["O", 0.1237, 0.9782, 0.7225], ["Al", 0.344, 0.3856, 0.3789], ["Hf", 0.6165, 0.3513, 0.5852], ["O", 0.3503, 0.7949, 0.359], ["O", 0.955, 0.3321, 0.675], ["H", 0.7091, 0.7096, 0.2144], ["H", 0.8421, 0.1032, 0.2252], ["H", 0.0801, 0.833, 0.3026], ["H", 0.2254, 0.6806, 0.238], ["H", 0.7978, 0.6721, 0.8838], ["H", 0.0301, 0.6622, 0.8753], ["H", 0.4515, 0.6592, 0.916], ["H", 0.8617, 0.0116, 0.8883]]}, "structure_after_r2scan": {"lattice_angstrom": [[11.0, 0.0, 0.0], [-5.5, 9.526, 0.0], [0.0, 0.0, 23.097]], "sites_fractional": [["Mo", 0.2163, 0.7256, 0.0632], ["S", 0.8825, 0.3928, 0.9949], ["S", 0.8828, 0.3922, 0.1305], ["Mo", 0.3826, 0.0591, 0.0625], ["S", 0.0503, 0.7267, 0.9958], ["S", 0.0499, 0.7256, 0.131], ["Mo", 0.2156, 0.2254, 0.0631], ["S", 0.8828, 0.8916, 0.9957], ["S", 0.8832, 0.8924, 0.1312], ["Mo", 0.3817, 0.5584, 0.0638], ["S", 0.0485, 0.2241, 0.9949], ["S", 0.0487, 0.2253, 0.1305], ["Mo", 0.5486, 0.8931, 0.0638], ["S", 0.2157, 0.5586, 0.9954], ["S", 0.2132, 0.5564, 0.13], ["Mo", 0.5488, 0.3919, 0.0629], ["S", 0.2155, 0.059, 0.9952], ["S", 0.2167, 0.0594, 0.1307], ["Mo", 0.717, 0.7251, 0.0636], ["S", 0.3818, 0.393, 0.9956], ["S", 0.3825, 0.3918, 0.1311], ["Mo", 0.8822, 0.0584, 0.0631], ["S", 0.5507, 0.7267, 0.9975], ["S", 0.5493, 0.7258, 0.1313], ["Mo", 0.7157, 0.2268, 0.0627], ["S", 0.3828, 0.8919, 0.9951], ["S", 0.3817, 0.8934, 0.1306], ["Mo", 0.8834, 0.5589, 0.063], ["S", 0.5489, 0.2261, 0.9947], ["S", 0.5487, 0.2255, 0.1305], ["Mo", 0.0498, 0.8927, 0.0634], ["S", 0.7163, 0.5583, 0.9958], ["S", 0.7163, 0.5569, 0.1304], ["Mo", 0.0483, 0.3912, 0.0624], ["S", 0.7148, 0.0595, 0.9958], ["S", 0.7158, 0.0608, 0.1304], ["Al", 0.4201, 0.7391, 0.5413], ["O", 0.2619, 0.9316, 0.4994], ["O", 0.922, 0.5971, 0.8709], ["Hf", 0.6985, 0.786, 0.8127], ["Hf", 0.549, 0.2692, 0.8146], ["O", 0.8177, 0.0359, 0.2617], ["Hf", 0.3697, 0.4595, 0.8327], ["Al", 0.8574, 0.4474, 0.8297], ["O", 0.4738, 0.0066, 0.2764], ["O", 0.6648, 0.1779, 0.7495], ["Hf", 0.3787, 0.8973, 0.7767], ["O", 0.9263, 0.8801, 0.8028], ["Hf", 0.2875, 0.1405, 0.6863], ["O", 0.9707, 0.402, 0.4353], ["O", 0.4354, 0.5086, 0.3303], ["O", 0.7028, 0.1646, 0.4607], ["Hf", 0.9647, 0.0597, 0.5661], ["O", 0.166, 0.1358, 0.609], ["O", 0.2114, 0.4792, 0.6557], ["O", 0.1892, 0.2062, 0.3812], ["O", 0.7085, 0.5834, 0.3449], ["O", 0.7072, 0.3943, 0.4255], ["O", 0.3958, 0.3585, 0.65], ["O", 0.6014, 0.7812, 0.5545], ["O", 0.8364, 0.9357, 0.4936], ["O", 0.7207, 0.6966, 0.8814], ["O", 0.4283, 0.1491, 0.6176], ["O", 0.3426, 0.5396, 0.5348], ["O", 0.3813, 0.0213, 0.7129], ["O", 0.5014, 0.2116, 0.5166], ["O", 0.3224, 0.7088, 0.2378], ["O", 0.4094, 0.6234, 0.8782], ["O", 0.7544, 0.8291, 0.7243], ["O", 0.6019, 0.9556, 0.6562], ["O", 0.5664, 0.8848, 0.7967], ["Al", 0.5788, 0.2232, 0.4507], ["Hf", 0.0969, 0.7149, 0.5838], ["O", 0.8679, 0.1294, 0.7661], ["O", 0.0607, 0.2867, 0.5616], ["Hf", 0.9593, 0.0174, 0.7341], ["O", 0.7884, 0.3966, 0.5388], ["O", 0.4887, 0.0651, 0.8323], ["O", 0.8116, 0.6539, 0.4471], ["O", 0.6906, 0.4824, 0.6616], ["Hf", 0.7609, 0.1426, 0.6865], ["O", 0.2967, 0.7338, 0.5928], ["O", 0.738, 0.2802, 0.8586], ["Hf", 0.2521, 0.3689, 0.5965], ["Al", 0.8415, 0.2411, 0.4087], ["O", 0.5619, 0.8106, 0.3152], ["O", 0.5737, 0.6356, 0.4522], ["Hf", 0.9244, 0.3566, 0.5879], ["O", 0.1263, 0.923, 0.3902], ["O", 0.3498, 0.7799, 0.7018], ["O", 0.1911, 0.8259, 0.8065], ["O", 0.6102, 0.5156, 0.5432], ["Hf", 0.0367, 0.0367, 0.4135], ["Hf", 0.6972, 0.0911, 0.8232], ["O", 0.3094, 0.5269, 0.7558], ["Hf", 0.1746, 0.5385, 0.4652], ["O", 0.6206, 0.8985, 0.4193], ["Hf", 0.5419, 0.4847, 0.7078], ["Hf", 0.5537, 0.1743, 0.3206], ["Al", 0.417, 0.8302, 0.2897], ["O", 0.1623, 0.3361, 0.8252], ["O", 0.4583, 0.1045, 0.3974], ["O", 0.9375, 0.6946, 0.5363], ["Hf", 0.7594, 0.7268, 0.5191], ["O", 0.8618, 0.8888, 0.3536], ["Hf", 0.2863, 0.0984, 0.5428], ["O", 0.4356, 0.2851, 0.7462], ["O", 0.468, 0.3863, 0.4287], ["Hf", 0.6886, 0.8325, 0.6437], ["Hf", 0.257, 0.8704, 0.4195], ["Al", 0.6496, 0.5247, 0.4146], ["O", 0.5587, 0.5847, 0.783], ["Al", 0.3494, 0.6235, 0.6904], ["Hf", 0.4046, 0.9332, 0.6326], ["O", 0.878, 0.0404, 0.6567], ["O", 0.3603, 0.7335, 0.4673], ["O", 0.9778, 0.5528, 0.6334], ["O", 0.8476, 0.8421, 0.5947], ["O", 0.9505, 0.6767, 0.7317], ["O", 0.2083, 0.9139, 0.6128], ["O", 0.5027, 0.9414, 0.5487], ["O", 0.9809, 0.7575, 0.2815], ["Hf", 0.7493, 0.9866, 0.3399], ["Hf", 0.4686, 0.706, 0.3924], ["O", 0.6883, 0.6644, 0.2533], ["Hf", 0.8967, 0.5369, 0.4726], ["O", 0.2884, 0.4913, 0.4149], ["O", 0.0611, 0.5323, 0.5357], ["O", 0.1374, 0.2113, 0.7168], ["Al", 0.5715, 0.5034, 0.2932], ["Al", 0.4552, 0.4732, 0.4972], ["O", 0.7226, 0.4418, 0.7801], ["O", 0.5415, 0.3327, 0.2872], ["O", 0.969, 0.4425, 0.7751], ["Al", 0.8309, 0.742, 0.3102], ["O", 0.7353, 0.1848, 0.3444], ["O", 0.4542, 0.3442, 0.8606], ["Hf", 0.1052, 0.3669, 0.7473], ["O", 0.3379, 0.3094, 0.5312], ["O", 0.8125, 0.1207, 0.5622], ["O", 0.7672, 0.9732, 0.8681], ["O", 0.1014, 0.668, 0.4382], ["O", 0.7221, 0.2684, 0.6323], ["Al", 0.0459, 0.8239, 0.7746], ["O", 0.5135, 0.6428, 0.6664], ["O", 0.1003, 0.0642, 0.4997], ["O", 0.9021, 0.122, 0.4007], ["Hf", 0.8644, 0.4884, 0.7076], ["Hf", 0.6744, 0.9901, 0.5017], ["O", 0.1159, 0.9706, 0.7239], ["Al", 0.3323, 0.3732, 0.381], ["Hf", 0.6078, 0.341, 0.5863], ["O", 0.3374, 0.7826, 0.36], ["O", 0.9468, 0.3228, 0.6757], ["H", 0.6667, 0.7109, 0.2231], ["H", 0.8226, 0.0749, 0.2241], ["H", 0.0636, 0.8258, 0.3017], ["H", 0.2223, 0.6674, 0.2364], ["H", 0.7862, 0.662, 0.8846], ["H", 0.0205, 0.6558, 0.8787], ["H", 0.4657, 0.6615, 0.9128], ["H", 0.8518, 0.9967, 0.8892]]}, "definitions": "The barrier for holes is the channel's valence edge less the insulator's, and that for electrons is the insulator's conduction edge less the channel's. By our own rule, the glass's valence edge passes over one filled level for every 20 anions, which in oxides usually puts it 0.2 to 0.7 eV under the highest, and with nitrogen can put it further. Its conduction edge passes over up to as many empty levels that are spread over fewer than ten atoms.", "run_times": ["r²SCAN and HSE06 on the channel in our DFT code, 2 runs (3 to 12 atoms): 8 to 30 s each on 16 vCPUs (AMD EPYC, Intel Xeon).", "melt, quench and vibrations of the glass with PET-MAD, 6 runs (114 atoms): 2,317 to 2,909 s each on 4 vCPUs (AMD EPYC).", "r²SCAN relaxation of the glass in our DFT code, 6 runs (114 atoms): 196 to 564 s each on 16 vCPUs (AMD EPYC, Intel Xeon).", "levels of the glass in our DFT code, once with HSE06 and twice with dielectric-dependent PBE0, 6 runs (114 atoms): 466 to 752 s each on 16 vCPUs (AMD EPYC).", "melt and quench of the film with PET-MAD, 16 runs (126 atoms): 945 to 2,497 s each on 4 vCPUs (AMD EPYC, Intel Xeon).", "relaxation of the sheet on the film with PET-MAD and D3, 16 runs (162 atoms): 515 to 1,182 s each on 4 vCPUs (AMD EPYC).", "r²SCAN+rVV10 relaxation of the stack in our DFT code, 16 runs (162 atoms): 81 to 171 s each on 16 vCPUs (AMD EPYC, Intel Xeon)."]}